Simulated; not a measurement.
{"property": "adsorption energy", "adsorbate": "H", "adsorbate_name": "hydrogen atom", "adsorbate_formula": "H", "surface": "bare α-Al₂O₃(0001)", "series": ["Adsorption of single atoms on bare α-Al₂O₃(0001), changing the element", "Adsorption of H on bare oxides, changing the oxide", "Adsorption of H on bare Al₂O₃, changing its form and face", "Adsorption of H on α-Al₂O₃(0001), changing how the surface is ended"], "definition": "The energy of the slab with one adsorbate, less those of the relaxed clean slab and the free adsorbate, so that a negative one means binding. It has no zero-point, thermal or spin–orbit term.", "method": "Plane-wave PAW DFT, with a dipole correction and Gaussian smearing of 0.01 eV, extrapolated to none. r²SCAN+rVV10 relaxed the slabs at a cutoff of 570 eV with the Γ point. rev-vdW-DF2, RPBE-D3, HSE06-D3 and ωB97M-V are self-consistent single points on those structures, at 510 eV (570 for ωB97M-V). D3 is the dftd3 library's, with zero damping for RPBE and Becke–Johnson damping for HSE06. The free adsorbate is in a box, at Γ. The DFT code's cutoffs are the middle of a smooth edge, and its single points have its search for lower electronic states. Its runs with the adsorbate are spin-polarised, with the total moment held.", "slab": "The slab was cut from the bulk crystal, with 4 Al–O₃–Al layers, of which the lowest is held. Its back is bare and relaxed. Its cell has 56 Al and 84 O, and one adsorbate on one side, which is 0.73 per nm².", "search": "The learned potential PET-MAD with D3 and another learned potential proposed poses from 128 starts and 32 further moves. DFT took a few steps in 10 trials, and went on to relax 2. The search didn't look for reactions with the surface or for sites beneath it, which may lie lower. Starts were put in contact, so a barrier may lie between the gas and a structure here.", "known_errors": "Against 25 measured energies of small molecules on bare MgO, TiO₂ and ZnO, r²SCAN+rVV10 passed our check. It missed them by 0.12 eV on average (20% of their mean), always binding too strongly, and changes between like cases by 0.08 eV (23%). The other methods' errors in the energies were 9% in rev-vdW-DF2, 17% in RPBE-D3, 24% in HSE06-D3 and 19% in ωB97M-V. None of those adsorbates was a radical or a reactive fragment, so this case counts as unchecked. In 76 adsorptions of molecules on silicon and, less often, its oxide and nitride, mostly weak ones, the mean differences from our values corrected to CCSD(T) were 8% (0.05 eV) for r²SCAN+rVV10, 10% for rev-vdW-DF2, 12% for ωB97M-V, 15% for RPBE-D3 and 17% for HSE06-D3. In 70 random cases, two searches that were at least as thorough as this one differed by over 0.05 eV in five (by up to 1.2 eV, or about 50%), and in a sixth only one of them found a minimum with the molecule whole. So a lower structure is missed in a few per cent or more. In 25 cases, 1.3 to 2 times the area moved the energy by 0.02 eV on average (1%), and 0.19 at most. In 27 cases on nine crystalline faces, a slab half as thick again moved it by 0.01 eV on average (1%) and 0.08 at most, but on rutile TiO₂(110) the thickness moved it by up to 0.3 eV (12%).", "adsorption_energy_eV": {"r²SCAN+rVV10": -1.2, "rev-vdW-DF2": -1.27, "RPBE-D3": -1.2, "HSE06-D3": -1.14, "ωB97M-V": -0.97}, "agreement": "The 5 functionals agree on the sign. They span 0.30 eV, or 25% of r²SCAN+rVV10's value.", "the_same_from_half_of_H2_eV": {"r²SCAN+rVV10": 1.13, "rev-vdW-DF2": 1.16, "RPBE-D3": 1.09, "HSE06-D3": 1.13, "ωB97M-V": 1.39}, "in_r²SCAN+rVV10": {"geometry": {"about": "A bond here is a distance within 0.4 Å of the sum of two covalent radii, or 0.3 Å with H.", "binding": "It is bonded to 1 O of the surface.", "bonds_to_the_surface": {"adsorbate H to surface O (which had bonds to 3 Al)": {"ang": [0.97], "bond_index_ICOBI": [0.76]}}, "height_of_its_lowest_H_over_the_outermost_Al_and_O_ang": 0.78, "largest_move_in_the_slab_but_for_H_ang": {"Al": 0.66}, "shortest_distance_to_its_periodic_images_ang": 12.58}, "parts_of_the_energy_eV": {"straining_the_slab": 2.18, "joining_the_two_in_those_shapes": -3.38}, "rVV10's_term_within_the_whole_eV": -0.04, "bader_charges_e": {"net_on_the_adsorbate's_atoms": 0.62, "at_its_closest_bonds_before_and_after": {"surface O (which had bonds to 3 Al)": [-1.71, -1.54]}}, "shift_of_the_vacuum_level_on_adsorption_eV": 0.44, "moments_muB": {"free_adsorbate": 1.0, "clean_slab": 0.0, "slab_with_the_adsorbate": 1.0, "of_which_on_the_adsorbate_by_hirshfeld": 0.02, "largest_on_an_atom_of_the_slab": {"Al": 0.75}}, "vibrations": {"about": "Harmonic and unscaled. The slab is fixed. Modes against the surface are rough, and those under 100 cm⁻¹ aren't listed.", "adsorbed_per_cm": [3576, 960, 714], "change_of_zero_point_energy_on_adsorption_eV": 0.33}, "other_relaxed_structures": [{"binding": "It is near enough to the surface's Al for a long or partial bond.", "closest_bonds": ["adsorbate H to surface Al (which had bonds to 3 O), 1.82 Å"], "energy_from_the_same_zero_eV": -0.38}], "structure": {"about": "In Å, from the slab's nearest atom, with z along the outward normal.", "cell_ang": [[12.576, 0.0, 0.0], [-6.288, 10.891, 0.0], [0.0, 0.0, 24.0]], "adsorbate": ["H 0.46 -0.43 0.74"], "nearest_atoms_of_the_slab": ["O 0.00 0.00 0.00", "O 1.65 -2.01 -0.13", "Al 0.26 -1.57 -1.34", "Al -1.69 0.64 0.68", "Al 1.17 1.12 -0.97", "O -0.88 -2.43 -0.10", "O 2.66 0.65 -0.11", "Al 3.01 -1.00 -0.39", "O 1.47 -0.39 -2.21", "O 0.78 2.61 -0.07", "O -2.77 -0.46 -0.14", "O -1.28 -1.07 -2.26", "O -1.79 2.18 -0.13", "O -0.20 1.53 -2.22", "Al -2.41 -1.99 -0.94", "Al -0.63 -4.10 0.06"]}}, "orbital_levels_from_the_vacuum_eV": {"about": "A thin slab's edges differ from a thick crystal's, and may be those of either face. An empty level within 1.2 eV of the vacuum is left out.", "r²SCAN+rVV10": {"clean_slab_over_the_whole_zone": {"highest_filled": -6.63, "lowest_empty": -1.29}, "free_adsorbate": {"highest_filled": -7.98}, "with_the_adsorbate_on_the_mesh": {"highest_filled": -3.97, "lowest_empty": -1.86, "shares_of_those_on_the_adsorbate": [0.07, 0.09]}}, "HSE06": {"clean_slab_over_the_whole_zone": {"highest_filled": -7.37}, "free_adsorbate": {"highest_filled": -8.71}, "with_the_adsorbate_on_the_mesh": {"highest_filled": -4.26, "lowest_empty": -1.68, "shares_of_those_on_the_adsorbate": [0.07, 0.06]}}}, "runs_below": "They are those on the slab with its adsorbate, and any that ran out of memory. The references' had like inputs, and are left out with their warnings. The first steps were stopped after six on purpose, which the DFT code can call a failure.", "run_times": ["relaxations with a learned potential, and not DFT, 2 runs (141 atoms): 2 to 7 s each on one shared H100.", "anneals by molecular dynamics, and relaxations with a learned potential, and not DFT (141 atoms): 34 s on one shared H100.", "search for poses with the learned potential PET-MAD-S 1.6.0 and D3 (141 atoms): 585 s on 16 vCPUs (AMD EPYC).", "r²SCAN+rVV10 first steps from several poses in the DFT code, 3 runs (141 atoms): 142 to 473 s each on 8 vCPUs (AMD EPYC).", "r²SCAN+rVV10 relaxation (141 atoms): 91 s on 8 vCPUs (AMD EPYC).", "r²SCAN+rVV10 forces at displaced structures, for vibrations, in the DFT code (141 atoms): 204 s on 8 vCPUs (AMD EPYC).", "r²SCAN+rVV10 single point, 2 runs (141 atoms): 113 to 196 s each on 8 vCPUs (AMD EPYC).", "rev-vdW-DF2 and RPBE single points (141 atoms): 125 s on 8 vCPUs (AMD EPYC).", "HSE06 single point (141 atoms): 29 s on one H200.", "ωB97M-V single point (141 atoms): 37 s on one H200."]}